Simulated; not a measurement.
{"formula": "CaIn2As", "space_group": "Amm2", "property": "relaxed structure and formation energy", "method": {"name": "r²SCAN+rVV10", "program": "dft"}, "notes": ["A learned potential took the relaxation's first steps, and DFT finished it. No distortion of lower symmetry was looked for, except any that an order of spins or orbitals brings, so the crystal may be unstable against one.", "The hull is built from a list of measured and predicted phases of these elements, in the same method. Most of those were relaxed by a learned potential and then loosely by DFT, which in a few left the potential's cell as it was.", "The states at the Fermi level are averaged over about 0.1 eV.", "A label such as In1 counts that element's sites, in the structure's order.", "The formation energy is relative to fcc Ca, fcc In and grey As.", "Our list of phases has no other structure of this formula, so none was compared."], "values": {"formation_energy_eV_per_atom": -0.593, "energy_above_hull_meV_per_atom": 113, "cohesive_energy_eV_per_atom": 3.24, "band_gap_eV": 0.0, "states_at_fermi_level_per_eV_per_atom": 0.35, "unenhanced_sommerfeld_coefficient_mJ_per_K2_per_mol_of_atoms": 0.82, "density_g_per_cm3": 5.56, "volume_Å3_per_atom": 25.73, "magnetic_order": "none", "dimensions_of_bonding": 3, "is_polar": true, "nearest_neighbours_Å": {"In–As": 2.8, "Ca–As": 2.99}, "neighbours": {"Ca": "4 As at 2.99 Å and 3 In (1 at 3.30 and 2 at 3.44 Å) [CaAs₄, all to one side, with angles of 82, 94 and 160°]", "In1": "2 As at 2.91 Å, 4 In at 3.12 Å and 3 Ca (1 at 3.30 and 2 at 3.44 Å)", "In2": "1 As at 2.80 Å and 4 In at 3.12 Å", "As": "3 In (1 at 2.80 and 2 at 2.91 Å) and 4 Ca at 2.99 Å"}, "shortest_distances_of_other_pairs_Å": {"Ca–Ca": 3.94}, "lowest_mixture_of_other_formulas": [{"formula": "CaIn2As2", "space_group": "P6_3/mmc", "share_of_atoms": 0.625, "formation_energy_eV_per_atom": -0.772, "structure_is_by_analogy": true}, {"formula": "CaIn2", "space_group": "P6_3/mmc", "share_of_atoms": 0.375, "formation_energy_eV_per_atom": -0.596, "structure_is_from": "the Materials Project"}], "energy_above_that_mixture_meV_per_atom": 113}, "structure": {"cell": {"a": 3.936, "b": 4.387, "c": 11.919}, "sites": [["Ca", "2a", 0, 0, 0], ["In", "2a", 0, 0, 0.2772], ["In", "2b", 0.5, 0, 0.6918], ["As", "2b", 0.5, 0, 0.457]], "relaxed_in": "r²SCAN+rVV10", "before_relaxation": {"source": "a calculated one from the Alexandria database", "space_group": "Amm2", "cell": {"a": 3.981, "b": 4.392, "c": 12.271}, "sites": [["Ca", "2a", 0, 0, 0], ["In", "2a", 0, 0, 0.277], ["In", "2b", 0.5, 0, 0.6845], ["As", "2b", 0.5, 0, 0.4519]]}}, "notes_on_the_results": {"notes": ["Through its 4 As, Ca shares edges with 4 Ca, and corners with 4 Ca (Ca–As–Ca 160°). That count leaves out In.", "No moments survive from a start with parallel spins."], "on_the_method": {"known_error": "On compounds with a large volume per atom in our tests, it missed measured formation enthalpies by 0.06 eV per atom and volumes by 1.7% on average. Its competing phases and elements may have used any of our builds. Put on one zero, their energies agreed within 0.13 meV per atom in nine of ten, but about one magnetic run in fifty ended in another state."}}, "run_times": {"relaxation_and_ground_state": ["The learned potential PET-MAD, first guess at the structure, which DFT may not use (4 atoms): 14 s on 4 vCPUs (AMD EPYC).", "r²SCAN+rVV10 single point, 3 runs (4 atoms): from 9 s (336 k-points, light settings) to 18 s (336 k-points, spin-polarised, light settings) on 4 vCPUs (Intel Xeon), summing to 39 s.", "r²SCAN+rVV10 relaxation (4 atoms, 384 k-points, 6 steps): 29 s on 4 vCPUs (Intel Xeon).", "r²SCAN+rVV10 relaxation (4 atoms, 2,080 k-points, 6 steps): 30 s on 16 vCPUs (Intel Xeon).", "r²SCAN+rVV10 single point with band energies (4 atoms, 448 k-points, bands at 316 k-points): 7 s on 16 vCPUs (AMD EPYC).", "Together these used 15 vCPU-minutes."]}}